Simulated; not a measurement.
{"formula": "Sr10Fe10O27", "space_group": "Pmm2", "property": "orbital make-up of the electronic states", "method": {"name": "r²SCAN+U (U = 2.5 eV on Fe), with Löwdin's projections of the states", "program": "our DFT code", "known_error": "In our tests on eleven compounds of Cr to Ni, VASP's U, which acts on other orbitals than our DFT code's, gave the d states 1 to 9 points more of the valence edge, in one made the lowest empty state another band's, and moved the d states' centre up by up to 0.4 eV and the anion's p down by up to 0.6 in the five where those were compared, while another choice of orbitals often changes a share by 10 to 60% of itself."}, "notes": ["Our DFT code projects the states on free atoms' orbitals, made orthogonal by Löwdin's method, and our own script averages over energy, so counts and shares are approximate.", "A shell's centre is the mean energy of the middle 80% of its filled states, over all its element's atoms, and its marks are the means around their 10% and 90% points. Its count includes its share of the bonds, so a formally empty shell has one too.", "What a shell has below the lowest energy that is counted, as in the 2s bands of N, O and F, is left out, so its count can be short.", "Energies are from the Fermi level, and states are counted down to −12 eV. A shell may have gaps between its marks, so its centre is a mean and needn't be a level. Weight in a distant band can pull a mark far out, and the centre too.", "The U lowers the filled states of the shell that it acts on and raises the empty ones, so these figures depend on its size.", "Densities of states are of both spins, and are converged to about 5%, except beside narrow peaks and in dips. Those at the Fermi level are averaged over about 0.1 eV, so beside a steep edge they take in its tail.", "The rest of the states lies in shells that aren't named, such as most elements' outer s, or in no orbital, as between the atoms. Most metals' empty p shells aren't projected on, so their neighbours' counts and shares take in part of that weight.", "The empty d shell of Sr is projected on for the shares, and not for the counts.", "The d shell of Sr is wide enough to take in part of the neighbours' states, so its weight at the Fermi level can be too high.", "The remaining notes are on the crystal's structure and ground state.", "r²SCAN+U can choose the wrong magnetic order, or give one to a crystal that really has none."], "caution": "The crystal's structure or ground state is in some doubt; see the notes after the results.", "structure": {"cell": {"a": 3.808, "b": 7.793, "c": 19.483}, "sites": [["Sr", "2g", 0, 0.2353, 0], ["Sr", "2g", 0, 0.2349, 0.1977], ["Sr", "2g", 0, 0.2437, 0.3982], ["Sr", "2g", 0, 0.2492, 0.7966], ["Sr", "2g", 0, 0.2564, 0.5938], ["Fe", "1c", 0.5, 0, 0.0982], ["Fe", "1c", 0.5, 0, 0.2974], ["Fe", "1c", 0.5, 0, 0.4975], ["Fe", "1c", 0.5, 0, 0.6971], ["Fe", "1c", 0.5, 0, 0.8967], ["Fe", "1d", 0.5, 0.5, 0.0901], ["Fe", "1d", 0.5, 0.5, 0.3007], ["Fe", "1d", 0.5, 0.5, 0.4961], ["Fe", "1d", 0.5, 0.5, 0.697], ["Fe", "1d", 0.5, 0.5, 0.8973], ["O", "1a", 0, 0, 0.0976], ["O", "1a", 0, 0, 0.2962], ["O", "1a", 0, 0, 0.4985], ["O", "1a", 0, 0, 0.8957], ["O", "1b", 0, 0.5, 0.1089], ["O", "1b", 0, 0.5, 0.2775], ["O", "1b", 0, 0.5, 0.4974], ["O", "1b", 0, 0.5, 0.7008], ["O", "1c", 0.5, 0, 0.1975], ["O", "1c", 0.5, 0, 0.394], ["O", "1c", 0.5, 0, 0.6037], ["O", "1c", 0.5, 0, 0.792], ["O", "1c", 0.5, 0, 0.9992], ["O", "1d", 0.5, 0.5, 0.3966], ["O", "1d", 0.5, 0.5, 0.598], ["O", "1d", 0.5, 0.5, 0.8037], ["O", "1d", 0.5, 0.5, 0.9924], ["O", "2h", 0.5, 0.2367, 0.6986], ["O", "2h", 0.5, 0.2479, 0.4971], ["O", "2h", 0.5, 0.2591, 0.1021], ["O", "2h", 0.5, 0.2591, 0.2909], ["O", "2h", 0.5, 0.2642, 0.8979]], "relaxed_in": "r²SCAN+U (U = 2.5 eV on Fe)", "starting_structure": "a calculated one from the Materials Project"}, "values": {"filled_shells": {"Fe 3d": {"electrons_per_atom": 5.7, "centre_eV": -5.77, "lower_mark_eV": -7.5, "upper_mark_eV": -2.0}, "O 2p": {"electrons_per_atom": 5.2, "centre_eV": -2.89, "lower_mark_eV": -5.8, "upper_mark_eV": -1.2}}, "states_at_the_fermi_level_per_eV_per_atom": 0.089, "mean_states_per_eV_per_atom_in_ranges_from_the_fermi_level": {"−1.5 to 0 eV": 0.42, "−0.3 to 0 eV": 0.073, "0 to 0.3 eV": 0.088, "0 to 1.5 eV": 0.092}, "shares_at_the_fermi_level_percent": {"O 2p": 67, "Fe 3d": 27, "Sr 4d": 1, "the rest": 6}, "states_at_the_fermi_level_per_eV_per_atom_of_its_element": {"Sr 4d": 0.002, "Fe 3d": 0.11, "O 2p": 0.1}}, "ground_state": {"method": "r²SCAN+U", "program": "our DFT code", "energy_above_hull_meV_per_atom": 34, "magnetic_order": "ferrimagnetic", "kind_of_order_is_decided_in_this_method": false}, "notes_on_the_results": {"notes": ["Within 1.5 eV of the Fermi level the density of states, per eV and atom and averaged over about 0.1 eV, is highest (1.07) at the lower end of that range. Within 1.5 eV of the Fermi level it is lowest (0.048) at +0.90 eV.", "The remaining notes are on the crystal's structure and ground state.", "The magnetic order is undecided, since the lowest states are too close to rank with confidence.", "The electrons with a U may settle in several states, and this is the lowest that a search found in this cell.", "The crystal comes out as a metal with its U, which suits insulators: a U favours moments, and an order of charges or orbitals that would open a gap can be missed."]}, "run_times": {"this_property": ["Our DFT code, r²SCAN+U single point with density of states, 2 runs (47 atoms, 135 k-points, 612-point k-mesh for the density of states, spin-polarised): 28 to 35 min each on 16 vCPUs (Intel Xeon).", "Of these, the runs added for the analysis of the shells (methods run: r²SCAN+U) used 7.5 vCPU-hours.", "Of these, the runs added for the analysis of the Fermi level (methods run: r²SCAN+U) used 9.4 vCPU-hours.", "A calculation may also rest on runs that weren't added for it."]}}